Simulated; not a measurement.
{"formula": "Mn22FeC6", "space_group": "Fm-3m", "property": "Bader charges", "method": {"name": "r²SCAN, with Bader's analysis of the density", "program": "our DFT code", "known_error": "In our tests on over 100 crystals, our DFT code's and VASP's mean charges of an element differed by 0.01 e in the median, and by about 0.3 e at most, in perchlorates, where our DFT code's match a calculation with all the electrons."}, "notes": ["Sites are numbered by element in the order of the structure's list, and are given only where an element's atoms differ by 0.05 e or more.", "A range is over the atoms of one site, which the magnetic order or its distortion makes unlike.", "A Bader charge is not an oxidation state: in a salt it's usually smaller, and in an alloy it also counts how the atoms share the space.", "Our own script averages the atoms' charges, and gives any maximum of the density on a bond between two like atoms of a non-metal or metalloid to those atoms.", "Electrons between the atoms, as in an electride, count as an atom's unless the density has a maximum there.", "The remaining notes are on the crystal's structure and ground state.", "r²SCAN puts the magnetic metals Cr, Fe and Co too low in energy beside many of their compounds, so one that has been made can seem unstable, most of all where that element is among its competing phases.", "r²SCAN can give a metal moments that are too large, or that the real one lacks, and can choose the wrong order.", "r²SCAN's large moments on Mn made several metals' volumes over 5% too large in our tests."], "caution": "The crystal's structure or ground state is in some doubt; see the notes after the results.", "structure": {"cell": {"a": 10.712}, "sites": [["Mn", "8c", 0.25, 0.25, 0.25], ["Mn", "32f", 0.3832, 0.3832, 0.3832], ["Mn", "48h", 0, 0.169, 0.169], ["Fe", "4a", 0, 0, 0], ["C", "24e", 0.2817, 0, 0]], "relaxed_in": "r²SCAN", "starting_structure": "a calculated one from the Alexandria database"}, "values": {"mean_charges_e": {"Mn": 0.42, "Fe": -0.13, "C": -1.52}, "charges_of_unlike_sites_e": {"Mn1": 0.36, "Mn2": {"from": 0.43, "to": 0.59}, "Mn3": {"from": 0.31, "to": 0.44}}, "mean_basin_volumes_Å3": {"Mn": 10.8, "Fe": 11.8, "C": 9.7}}, "ground_state": {"method": "r²SCAN", "program": "our DFT code", "energy_above_hull_meV_per_atom": 93, "magnetic_order": "ferrimagnetic", "kind_of_order_is_decided_in_this_method": false}, "notes_on_the_results": {"notes": ["The remaining notes are on the crystal's structure and ground state.", "The magnetic order is undecided, since the lowest states are too close to rank with confidence.", "A non-collinear magnetic order, of which none was calculated, is likely to be lower.", "In its magnetic order, a distortion strains the crystal by up to 0.9% and shifts atoms by up to 0.10 Å, which is averaged out in the structure that is given."]}, "run_times": {"this_property": ["Our DFT code, r²SCAN single point with Bader charges (29 atoms, 7×7×7 k-mesh, spin-polarised): 39 min on 16 vCPUs (Intel Xeon)."]}}